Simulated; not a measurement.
{"formula": "CsRbEu2Sb2", "space_group": "P4mm", "property": "magnetic ordering temperature, exchange couplings and magnons", "method": {"name": "r²SCAN+U (U = 5.4 eV on Eu) linear response, with a classical Monte Carlo", "program": "The DFT code and UppASD 6.0.2", "known_error": "It gave 0.5 to 2.9 times the measured one, and came within a quarter for none."}, "notes": ["These values belong to the calculated collinear order, which may well not be the real one, and another order would have others.", "The spins are turned slightly, with all the electrons free to relax, and the energy is mapped on E = −Σ J e·e over pairs of unit vectors, so a positive J favours parallel spins.", "The model leaves out anisotropy, which can hold a collinear order against a small gain.", "The Curie–Weiss temperature is much rougher than an ordering temperature, and can have the wrong sign where couplings compete.", "A coupling's neighbours are the number of such pairs that an atom of its first site has, on average.", "With the same couplings, quantum spins S would have mean-field and Curie–Weiss temperatures (S + 1)/S times as large as these classical ones.", "The model leaves out the spins' dipolar energy, which matters where they order at a few kelvin.", "With a U the couplings and magnons may still be too strong. Classical spins order too low, which can hide that in the temperature.", "The values leave out spin–orbit coupling.", "The remaining notes are on the crystal's structure and ground state.", "r²SCAN can make the volume of a compound of divalent Eu 5% too small.", "r²SCAN puts europium's filled 4f states too high, so the real gap may be much wider than r²SCAN's.", "With spin–orbit coupling a gap in r²SCAN+rVV10 is usually too narrow, so it needn't be nearer the real one than the gap without.", "r²SCAN+rVV10 can choose the wrong magnetic order, or give one to a crystal that really has none."], "caution": "Some of these results are doubtful; see the notes after them.", "values": {"curie_temperature_K": null, "mean_field_temperature_K": null, "curie_weiss_temperature_K": -13, "model_keeps_the_order": false, "magnon_bandwidth_meV": null, "mean_spins_with_what_they_induce_μB": {"Eu": 7.0}, "chief_couplings": [{"pair": "Eu–Eu", "distance_Å": 3.9, "neighbours": 4, "J_meV": 0.91}, {"pair": "Eu–Eu", "distance_Å": 5.51, "neighbours": 4, "J_meV": -1.72}, {"pair": "Eu–Eu", "distance_Å": 8.7, "neighbours": 2, "J_meV": 0.02}, {"pair": "Eu–Eu", "distance_Å": 11.03, "neighbours": 2, "J_meV": -0.13}, {"pair": "Eu–Eu", "distance_Å": 11.03, "neighbours": 2, "J_meV": -0.08}]}, "structure": {"cell": {"a": 5.513, "c": 8.698}, "sites": [["Cs", "1a", 0, 0, 0], ["Rb", "1b", 0.5, 0.5, 0.2641], ["Eu", "2c", 0.5, 0, 0.6326], ["Sb", "1a", 0, 0, 0.434], ["Sb", "1b", 0.5, 0.5, 0.833]], "relaxed_in": "r²SCAN+rVV10", "starting_structure": "a calculated one from the Open Quantum Materials Database"}, "ground_state": {"method": "r²SCAN+rVV10", "program": "dft", "energy_above_hull_meV_per_atom": 19, "magnetic_order": "ferromagnetic", "kind_of_order_is_decided_in_this_method": false}, "notes_on_the_results": {"notes": ["Europium's couplings are weak, so they can be sensitive to the PAW data, to the U, and to the orbitals on which that acts, which here are orthogonalised pseudo-atomic ones.", "In this calculation it is an insulator.", "All of one atom's couplings add up to: Eu −3.42 meV. The model fades them out between 7 and 14 Å, and each sum is of the faded ones, though the chief couplings are given whole.", "Cooled in UppASD, the model ends in another collinear order, 5.1 meV per spin below this order. In that state the Eu–Eu pairs at 3.90 Å that are parallel in this order have a mean cosine of 0.00, and the Eu–Eu pairs at 5.51 Å that are parallel in this order have a mean cosine of −1.00.", "In a classical Monte Carlo (UppASD) the cooled state orders at 12 K, against 26 K in mean field. Since that state isn't the collinear order that was calculated, neither of its temperatures is given as a value. Couplings from small turns may not hold so far from the calculated order, so they suggest only that turning some spins would lower it. In one direction its order has next to no stiffness, since its layers or chains are hardly coupled or since couplings cancel, and a lone layer or chain of such spins never quite orders. So the Monte Carlo's figure is only an estimate: the temperature at which the order spreads across the finite sample that was simulated, or across one of its layers. Whether and where the real crystal orders would depend on its anisotropy and on quantum fluctuations, which are left out.", "The response is on a k-mesh of 64 points, with a smearing of 0.05 eV.", "The remaining notes are on the crystal's structure and ground state.", "The magnetic order is undecided, since the lowest states are too close to rank with confidence.", "The gap depends on the order: in r²SCAN+rVV10 and on the same k-points, another state, with opposed spins and no net moment, has a gap that is 0.09 eV wider."]}, "run_times": {"this_property": ["r²SCAN+U single point (6 atoms, 75 k-points, spin-polarised, light settings): 31 s on 4 vCPUs (Intel Xeon).", "r²SCAN+U single point with exchange couplings (6 atoms, 64 k-points, spin-polarised): 3.5 min on 8 vCPUs (Intel Xeon).", "UppASD, classical Heisenberg Monte Carlo temperature scan with the model's ground state (2 spins and 78 couplings per cell, supercells of some thousands of spins): 4.0 min on 2 vCPUs (AMD EPYC).", "Together these used 38 vCPU-minutes."]}}